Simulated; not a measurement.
{"formula": "Cu2GeS3", "space_group": "Cc", "property": "relaxed structure and ground state", "method": {"name": "LAK", "program": "VASP 6.6.1", "in_general": "The crystal is relaxed with density functional theory in VASP, a plane-wave PAW code, using LAK, a meta-GGA functional, with spin. DFT starts from a learned potential's guess (PET-MAD or PET-OMat) where that lies near the starting structure, and from the starting structure too where the guess goes far. A few collinear magnetic orders are tried wherever a moment survives, and the relaxation keeps the starting symmetry unless such an order lowers it. All this is at 0 K, for perfectly ordered crystals, without zero-point energy, spin–orbit coupling, a Hubbard U or long-range dispersion forces. VASP gives the energies, forces and stresses, and our own optimiser moves the atoms and the cell, with the stress corrected for the finite cutoff."}, "values": {"volume_Å3_per_atom": 19.31, "density_g_per_cm3": 4.24, "formation_energy_eV_per_atom": -0.452, "band_gap_eV": 0.48, "least_direct_gap_eV": 0.48, "magnetic_order": "none"}, "structure": {"cell": {"a": 6.538, "b": 11.434, "c": 6.554, "beta": 108.89}, "sites": [["Cu", "4a", 0, 0.084, 0], ["Cu", "4a", 0.0011, 0.2501, 0.4924], ["Ge", "4a", 0.0197, 0.4131, 0.0168], ["S", "4a", 0.3827, 0.081, 0.1333], ["S", "4a", 0.38, 0.245, 0.6194], ["S", "4a", 0.3796, 0.4154, 0.1215]], "relaxed_in": "LAK", "starting_structure": "a calculated one from the Materials Project", "before_relaxation": {"space_group": "Cc", "cell": {"a": 6.418, "b": 11.203, "c": 6.44, "beta": 109.07}, "sites": [["Cu", "4a", 0, 0.085, 0], ["Cu", "4a", 0.0053, 0.2519, 0.5002], ["Ge", "4a", 0.0206, 0.4126, 0.0192], ["S", "4a", 0.3801, 0.0823, 0.1335], ["S", "4a", 0.3818, 0.2471, 0.6272], ["S", "4a", 0.3846, 0.4156, 0.1247]]}}, "notes_on_the_results": {"notes": ["Relaxed Cu₂GeS₃: space group Cc, 12 atoms in the primitive cell, 19.31 Å³ per atom, 4.24 g/cm³", "Neighbours: Cu1 has 4 S at 2.32 to 2.37 Å [CuS₄ tetrahedron]. Cu2 has 4 S at 2.31 to 2.37 Å [CuS₄ tetrahedron]. Ge has 4 S (2 at 2.23, 1 at 2.35 and 1 at 2.38 Å) [GeS₄ tetrahedron, angles 106 to 114°]. S1 has 2 Ge at 2.35 and 2.38 Å and 2 Cu at 2.37 Å. S2 has 1 Ge at 2.23 Å and 3 Cu (1 at 2.31, 1 at 2.33 and 1 at 2.34 Å). S3 has 1 Ge at 2.23 Å and 3 Cu (2 at 2.32 and 1 at 2.35 Å). The shortest Cu–Ge distance is 3.67 Å, Cu–Cu 3.74 Å and Ge–Ge 3.83 Å.", "Formation energy: −0.452 eV per atom, from fcc Cu (space group Fm-3m), Ge (space group Fd-3m) and orthorhombic S₈ (space group Fddd).", "Magnetism: no moments survive from a start with parallel spins.", "Band gap (LAK): 0.48 eV, direct, at Γ."]}, "run_times": {"this_calculation": ["VASP, LAK single point (12 atoms, 3×3×3 k-mesh, spin-polarised, light settings): 3.1 min on 4 vCPUs (Intel Xeon).", "VASP, LAK single point, 2 runs (12 atoms): 84 s (100 k-points) and 1.8 min (128 k-points) on 16 vCPUs (AMD EPYC).", "The learned potential PET-OMat, finite-difference Hessian to precondition DFT's relaxation (12 atoms): 7 s on 4 vCPUs (AMD EPYC).", "VASP, LAK relaxation (12 atoms, 45 k-points, 14 steps): 12 min on 16 vCPUs (Intel Xeon).", "VASP, LAK single point with band energies (12 atoms, 96 k-points, bands at 155 k-points): 9.7 min on 16 vCPUs (AMD EPYC).", "Together these used 6.8 vCPU-hours."]}}